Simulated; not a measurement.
{"formula": "Bi2Ga4O9", "space_group": "Pbam", "property": "orbital make-up of the electronic states", "method": {"name": "r²SCAN, with Löwdin's projections of the states", "program": "our DFT code", "known_error": "In our tests on 61 crystals, our DFT code and VASP agreed within 0.05 eV on a centre and 1 point on a share nine times in ten, but another choice of orbitals often changes a share by 10 to 60% of itself, and typically moves a centre by 0.1 eV, or by 0.3 for an early metal's d and 0.7 for a metal's p."}, "notes": ["Our DFT code projects the states on free atoms' orbitals, made orthogonal by Löwdin's method, and our own script averages over energy, so counts and shares are approximate.", "A shell's centre is the mean energy of the middle 80% of its filled states, over all its element's atoms, and its marks are the means around their 10% and 90% points. Its count includes its share of the bonds, so a formally empty shell has one too.", "What a shell has below the lowest energy that is counted, as in the 2s bands of N, O and F, is left out, so its count can be short.", "Energies are from the valence-band top, and states are counted down to −12 eV, or −17 for Bi 6s and Ga 4s. A shell may have gaps between its marks, so its centre is a mean and needn't be a level. Weight in a distant band can pull a mark far out, and the centre too.", "The shares of the highest filled and the lowest empty state are means over any states that are degenerate with them. Those within 0.3 eV can differ, since a flatter band nearby can outweigh that state.", "The rest of the states lies in shells that aren't named, such as most elements' outer s, or in no orbital, as between the atoms.", "These states are calculated without spin–orbit coupling, which would split Bi 6p.", "The remaining notes are on the crystal's structure and ground state.", "With spin–orbit coupling a gap in r²SCAN is usually too narrow, so it needn't be nearer the real one than the gap without."], "caution": "The crystal's structure or ground state is in some doubt; see the notes after the results.", "structure": {"cell": {"a": 7.965, "b": 8.309, "c": 5.906}, "sites": [["Bi", "4g", 0.1748, 0.3297, 0], ["Ga", "4e", 0, 0, 0.2582], ["Ga", "4h", 0.1493, 0.6632, 0.5], ["O", "2d", 0, 0.5, 0.5], ["O", "4g", 0.1473, 0.0685, 0], ["O", "4h", 0.1321, 0.0927, 0.5], ["O", "8i", 0.1301, 0.7929, 0.2433]], "relaxed_in": "r²SCAN", "starting_structure": "a measured one from the Crystallography Open Database"}, "values": {"filled_shells": {"Bi 6s": {"electrons_per_atom": 1.7, "centre_eV": -7.85, "lower_mark_eV": -9.5, "upper_mark_eV": -1.0}, "Bi 6p": {"electrons_per_atom": 1.4, "centre_eV": -2.99, "lower_mark_eV": -4.8, "upper_mark_eV": -0.8}, "Ga 4s": {"electrons_per_atom": 0.5, "centre_eV": -5.52, "lower_mark_eV": -7.1, "upper_mark_eV": -3.5}, "Ga 4p": {"electrons_per_atom": 0.8, "centre_eV": -3.29, "lower_mark_eV": -5.3, "upper_mark_eV": -1.5}, "O 2p": {"electrons_per_atom": 5.0, "centre_eV": -2.17, "lower_mark_eV": -5.2, "upper_mark_eV": -0.4}}, "shares_within_0.3_eV_of_the_valence_band_top_percent": {"O 2p": 88, "Bi 6s": 6, "Bi 6p": 4, "Ga 4p": 1, "the rest": 2}, "shares_within_0.3_eV_of_the_conduction_band_bottom_percent": {"Bi 6p": 58, "O 2p": 15, "Ga 4p": 6, "Ga 4s": 6, "the rest": 15}, "shares_of_the_highest_filled_state_percent": {"O 2p": 81, "Bi 6s": 11, "Bi 6p": 6, "the rest": 2}, "shares_of_the_lowest_empty_state_percent": {"Bi 6p": 59, "O 2p": 14, "Ga 4p": 6, "Ga 4s": 6, "the rest": 15}}, "ground_state": {"method": "r²SCAN", "program": "our DFT code", "energy_above_hull_meV_per_atom": 0, "magnetic_order": "none"}, "notes_on_the_results": {"notes": ["The remaining notes are on the crystal's structure and ground state.", "The ground state's band edges weren't searched for again with spin–orbit coupling, so its gap with that may be too wide.", "Without spin–orbit coupling, a wide gap in r²SCAN of an oxide of Bi is typically within about 10% of the measured edge of absorption."]}, "run_times": {"this_property": ["Our DFT code, r²SCAN single point with density of states (30 atoms, 60 k-points, 490-point k-mesh for the density of states): 36 s on 16 vCPUs (AMD EPYC)."]}}